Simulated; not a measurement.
{"material": "amorphous Hf₀.₉La₀.₁O₁.₆₇N₀.₁₉ on 3C-SiC", "family": "amorphous insulators on silicon, germanium and other cubic channels", "design": {"channel": "3C-SiC", "host": "Hf", "guest": "La", "share": 0.1, "nitrogen": 0.1}, "what": "one periodic stack of amorphous Hf₀.₉La₀.₁O₁.₆₇N₀.₁₉ and 3C-SiC(001), with two interfaces", "formula": "Hf25La3C60N7O64Si70", "method": "A stack is periodic, with two abrupt interfaces on 3C-SiC(001), and has no native oxide, interlayer, hydrogen or fixed charge. Both of the channel's faces end in Si. The insulator has just enough extra anions to take the electrons of the faces' cut bonds. The insulator was melted and quenched between the faces by the learned potential PET-MAD, with every mass set to 25 u, under restraints that keep the channel whole, its back bonds free of anions, the anions apart and the film unpolarised. Then r²SCAN relaxed it for up to about eight steps at one k-point, with the channel's inner planes held, and lined up the two sides by the potentials at their atoms. The insulator's edges are medians over 6 cells of the glass alone, which PET-MAD quenched and r²SCAN relaxed. They are from PBE0 with 1/ε∞ of exact exchange, in one snapshot of PET-MAD's zero-point and 300 K vibrations. The channel's edges are HSE06's at r²SCAN's lattice, with the valence edge raised as spin–orbit coupling raises r²SCAN's. The code is our DFT code, but for the channel's lattice and spin–orbit shift and the glass's ε∞, which are VASP's.", "check_against_measurements": {"summary": "This method failed its check, against internal photoemission from one group on 12 channels and photoemission from seven groups on silicon. Between channels, a change in the insulator's conduction edge over the channel's valence edge was 0.68 eV off (root mean square), where 0.5 was allowed and predicting no change gives 0.70. A change of insulator was 0.69 eV off for electrons, against 0.64, and 0.87 for holes, against 0.92. Without silica, both were about twice as far off as predicting no change. Against internal photoemission, the conduction edges of insulators other than silica lay 0.5 eV too low on silicon, on average, and 0.5 eV too high on germanium. Barriers for holes were 0.7 eV too high on average, and Al₂O₃'s and HfO₂'s on silicon 0.9 to 2.3 eV too high. Nine of the alloy channels weren't compared, SiGe among them. The channel's gap, which the barrier for electrons subtracts, is unchecked, as are the density, the permittivity and the bonds.", "properties": {}}, "caveats": ["The potential feels no long-range field, and it sets where the ions near the interface end up, and so the interface's dipole. Melting eight pairs again in r²SCAN moved their mean barriers by up to 0.7 eV, and the standard errors leave that out.", "A stack has a gap if r²SCAN gives it over 0.3 eV at its one k-point. The others are averaged in, and the mean is unsound if they are the majority.", "By our own rule, a cell is partly crystallised if its cations' strongest Bragg peak is over half a perfect crystal's. Glassy ones have 0.15 to 0.4 of it, and some lie between.", "The hybrid's gaps of these glasses can miss those of real films by about 2 eV either way. Silica's is 9.9 eV against a measured 8.9 (Afanas'ev and Stesmans, 2000)."], "this_stack": {"electron_barrier_ev": 1.86, "hole_barrier_ev": 1.027, "r2scan_gap_at_one_k_point_ev": 2.411}, "mean_of_all_stacks": {"electron_barrier_ev": 2.077, "hole_barrier_ev": 0.805, "percent_with_a_gap": 100.0}, "partly_crystallised": false, "strongest_bragg_peak_of_the_cations": 0.426, "mean_atom_of_the_channel_faces": {"bonds_to_insulator_anions": 2.0, "bonds_to_insulator_cations": 0.0, "bonds_along_the_face": 0.0, "share_with_under_four_bonds": 0.0}, "largest_force_left_ev_angstrom": 0.05, "quench_ps": 13.8, "structure_from_learned_potential": {"lattice_angstrom": [[8.708, 4.354, 0.0], [-4.354, 8.708, 0.0], [0.0, 0.0, 29.662]], "sites_fractional": [["Si", 0.9699, 0.988, 0.4429], ["Si", 0.3279, 0.1199, 0.4488], ["Si", 0.1949, 0.3959, 0.4411], ["Si", 0.4812, 0.4907, 0.4381], ["Si", 0.4079, 0.8026, 0.4364], ["Si", 0.6909, 0.8984, 0.4305], ["Si", 0.6196, 0.2025, 0.4356], ["Si", 0.9017, 0.3013, 0.4399], ["Si", 0.7624, 0.6052, 0.4471], ["Si", 0.1267, 0.7042, 0.4407], ["C", 0.2531, 0.2471, 0.4056], ["C", 0.3509, 0.9597, 0.4065], ["C", 0.4472, 0.648, 0.4019], ["C", 0.5486, 0.3472, 0.402], ["C", 0.6521, 0.0522, 0.3986], ["C", 0.7456, 0.7439, 0.4016], ["C", 0.848, 0.4583, 0.4081], ["C", 0.949, 0.1457, 0.4047], ["C", 0.0483, 0.8486, 0.4063], ["C", 0.1508, 0.5492, 0.4043], ["Si", 0.1021, 0.1963, 0.3685], ["Si", 0.1992, 0.9047, 0.3687], ["Si", 0.2978, 0.5987, 0.366], ["Si", 0.3987, 0.2978, 0.3665], ["Si", 0.4972, 0.0029, 0.3658], ["Si", 0.597, 0.6967, 0.3653], ["Si", 0.7007, 0.4029, 0.3675], ["Si", 0.8038, 0.1006, 0.365], ["Si", 0.9003, 0.7959, 0.3672], ["Si", 0.9977, 0.5031, 0.3687], ["C", 0.15, 0.05, 0.3303], ["C", 0.45, 0.15, 0.3303], ["C", 0.35, 0.45, 0.3303], ["C", 0.65, 0.55, 0.3303], ["C", 0.55, 0.85, 0.3303], ["C", 0.85, 0.95, 0.3303], ["C", 0.75, 0.25, 0.3303], ["C", 0.05, 0.35, 0.3303], ["C", 0.95, 0.65, 0.3303], ["C", 0.25, 0.75, 0.3303], ["Si", 0.0, 0.0, 0.2936], ["Si", 0.3, 0.1, 0.2936], ["Si", 0.2, 0.4, 0.2936], ["Si", 0.5, 0.5, 0.2936], ["Si", 0.4, 0.8, 0.2936], ["Si", 0.7, 0.9, 0.2936], ["Si", 0.6, 0.2, 0.2936], ["Si", 0.9, 0.3, 0.2936], ["Si", 0.8, 0.6, 0.2936], ["Si", 0.1, 0.7, 0.2936], ["C", 0.25, 0.25, 0.2569], ["C", 0.35, 0.95, 0.2569], ["C", 0.45, 0.65, 0.2569], ["C", 0.55, 0.35, 0.2569], ["C", 0.65, 0.05, 0.2569], ["C", 0.75, 0.75, 0.2569], ["C", 0.85, 0.45, 0.2569], ["C", 0.95, 0.15, 0.2569], ["C", 0.05, 0.85, 0.2569], ["C", 0.15, 0.55, 0.2569], ["Si", 0.1, 0.2, 0.2202], ["Si", 0.2, 0.9, 0.2202], ["Si", 0.3, 0.6, 0.2202], ["Si", 0.4, 0.3, 0.2202], ["Si", 0.5, 1.0, 0.2202], ["Si", 0.6, 0.7, 0.2202], ["Si", 0.7, 0.4, 0.2202], ["Si", 0.8, 0.1, 0.2202], ["Si", 0.9, 0.8, 0.2202], ["Si", 1.0, 0.5, 0.2202], ["C", 0.15, 0.05, 0.1835], ["C", 0.45, 0.15, 0.1835], ["C", 0.35, 0.45, 0.1835], ["C", 0.65, 0.55, 0.1835], ["C", 0.55, 0.85, 0.1835], ["C", 0.85, 0.95, 0.1835], ["C", 0.75, 0.25, 0.1835], ["C", 0.05, 0.35, 0.1835], ["C", 0.95, 0.65, 0.1835], ["C", 0.25, 0.75, 0.1835], ["Si", 0.0, 0.0, 0.1468], ["Si", 0.3, 0.1, 0.1468], ["Si", 0.2, 0.4, 0.1468], ["Si", 0.5, 0.5, 0.1468], ["Si", 0.4, 0.8, 0.1468], ["Si", 0.7, 0.9, 0.1468], ["Si", 0.6, 0.2, 0.1468], ["Si", 0.9, 0.3, 0.1468], ["Si", 0.8, 0.6, 0.1468], ["Si", 0.1, 0.7, 0.1468], ["C", 0.25, 0.25, 0.1101], ["C", 0.35, 0.95, 0.1101], ["C", 0.45, 0.65, 0.1101], ["C", 0.55, 0.35, 0.1101], ["C", 0.65, 0.05, 0.1101], ["C", 0.75, 0.75, 0.1101], ["C", 0.85, 0.45, 0.1101], ["C", 0.95, 0.15, 0.1101], ["C", 0.05, 0.85, 0.1101], ["C", 0.15, 0.55, 0.1101], ["Si", 0.0991, 0.2032, 0.074], ["Si", 0.1991, 0.9039, 0.0738], ["Si", 0.3035, 0.602, 0.0714], ["Si", 0.4014, 0.3006, 0.0735], ["Si", 0.4991, 0.9985, 0.0739], ["Si", 0.5948, 0.6954, 0.0708], ["Si", 0.6983, 0.3979, 0.0722], ["Si", 0.8006, 0.0992, 0.0746], ["Si", 0.9001, 0.7994, 0.0741], ["Si", 0.0002, 0.5002, 0.0737], ["C", 0.1479, 0.0553, 0.0378], ["C", 0.4518, 0.1484, 0.0386], ["C", 0.3538, 0.4493, 0.0342], ["C", 0.6435, 0.544, 0.031], ["C", 0.5442, 0.8475, 0.034], ["C", 0.8495, 0.9496, 0.0383], ["C", 0.7523, 0.2454, 0.0372], ["C", 0.0498, 0.353, 0.0363], ["C", 0.9497, 0.6491, 0.0365], ["C", 0.2505, 0.7584, 0.0354], ["Si", 0.9986, 0.0047, 0.0023], ["Si", 0.2947, 0.1197, 0.0026], ["Si", 0.2002, 0.4004, 0.9999], ["Si", 0.5018, 0.4523, 0.9903], ["Si", 0.385, 0.8323, 0.9953], ["Si", 0.7021, 0.8942, 0.003], ["Si", 0.6071, 0.1795, 0.0015], ["Si", 0.9, 0.2988, 0.0011], ["Si", 0.8019, 0.5937, 0.0003], ["Si", 0.0981, 0.7098, 0.0016], ["O", 0.0562, 0.7774, 0.675], ["Hf", 0.0591, 0.7216, 0.5472], ["O", 0.0534, 0.0682, 0.7412], ["O", 0.99, 0.2095, 0.8287], ["O", 0.5299, 0.8653, 0.8215], ["O", 0.8457, 0.4475, 0.8327], ["N", 0.8103, 0.5942, 0.6892], ["Hf", 0.1461, 0.7905, 0.8304], ["O", 0.1987, 0.981, 0.8227], ["La", 0.0446, 0.5981, 0.7239], ["N", 0.5619, 0.3032, 0.9657], ["O", 0.6535, 0.2388, 0.6433], ["O", 0.8146, 0.6545, 0.8928], ["O", 0.182, 0.3733, 0.7822], ["Hf", 0.6737, 0.3694, 0.8018], ["Hf", 0.3326, 0.3981, 0.5402], ["O", 0.6329, 0.7214, 0.5885], ["Hf", 0.9288, 0.8004, 0.9126], ["N", 0.0494, 0.3332, 0.4722], ["O", 0.2035, 0.8365, 0.5762], ["Hf", 0.3755, 0.3369, 0.7631], ["O", 0.4857, 0.5304, 0.5578], ["O", 0.2422, 0.7865, 0.7652], ["Hf", 0.3529, 0.5016, 0.6701], ["O", 0.9882, 0.5952, 0.5933], ["O", 0.6696, 0.0263, 0.5529], ["Hf", 0.4612, 0.0732, 0.5429], ["O", 0.5586, 0.4942, 0.6592], ["O", 0.113, 0.7222, 0.8969], ["O", 0.7784, 0.4643, 0.6056], ["O", 0.3863, 0.7456, 0.9495], ["Hf", 0.8322, 0.6555, 0.8253], ["O", 0.9464, 0.1499, 0.975], ["N", 0.3419, 0.4412, 0.4703], ["O", 0.3287, 0.2963, 0.6983], ["O", 0.3459, 0.9858, 0.9731], ["O", 0.9391, 0.851, 0.8477], ["Hf", 0.5796, 0.0112, 0.7813], ["O", 0.2899, 0.0086, 0.6872], ["O", 0.619, 0.5327, 0.4648], ["O", 0.5123, 0.2751, 0.5461], ["O", 0.8549, 0.4482, 0.9745], ["O", 0.7873, 0.6856, 0.4944], ["Hf", 0.073, 0.187, 0.5236], ["O", 0.4046, 0.1174, 0.7683], ["O", 0.9088, 0.2927, 0.6623], ["N", 0.2783, 0.141, 0.5048], ["O", 0.9196, 0.2321, 0.5684], ["O", 0.6937, 0.1599, 0.8118], ["O", 0.5438, 0.818, 0.7375], ["Hf", 0.5881, 0.3823, 0.5998], ["Hf", 0.8959, 0.1394, 0.775], ["O", 0.3741, 0.5449, 0.7395], ["O", 0.7605, 0.7527, 0.9733], ["Hf", 0.7349, 0.3888, 0.6894], ["O", 0.4955, 0.1383, 0.4658], ["O", 0.1561, 0.5608, 0.9728], ["Hf", 0.2666, 0.1883, 0.642], ["O", 0.558, 0.8481, 0.4616], ["Hf", 0.3924, 0.7064, 0.5755], ["La", 0.3978, 0.2717, 0.9048], ["O", 0.4778, 0.3542, 0.8258], ["N", 0.2492, 0.258, 0.9694], ["O", 0.1433, 0.4606, 0.6584], ["O", 0.8781, 0.7446, 0.7644], ["O", 0.2084, 0.4248, 0.8834], ["O", 0.3279, 0.6772, 0.845], ["O", 0.3746, 0.3635, 0.6159], ["Hf", 0.287, 0.6124, 0.9097], ["O", 0.4671, 0.8585, 0.538], ["O", 0.7567, 0.2476, 0.4647], ["O", 0.7706, 0.8601, 0.6569], ["O", 0.0412, 0.6044, 0.8124], ["O", 0.3397, 0.702, 0.6417], ["O", 0.8151, 0.9445, 0.4638], ["Hf", 0.192, 0.8821, 0.644], ["O", 0.585, 0.3558, 0.741], ["O", 0.7569, 0.993, 0.7456], ["O", 0.2337, 0.5863, 0.5504], ["Hf", 0.4541, 0.6981, 0.7868], ["O", 0.0379, 0.6654, 0.4837], ["O", 0.3806, 0.0729, 0.6034], ["Hf", 0.8085, 0.6758, 0.6221], ["Hf", 0.9917, 0.3904, 0.6111], ["O", 0.8375, 0.3206, 0.7504], ["O", 0.6378, 0.5958, 0.7994], ["Hf", 0.6909, 0.8284, 0.535], ["O", 0.4311, 0.4944, 0.9398], ["O", 0.098, 0.0669, 0.628], ["O", 0.0419, 0.0081, 0.491], ["O", 0.2718, 0.759, 0.4653], ["O", 0.6571, 0.0333, 0.9739], ["O", 0.8811, 0.8261, 0.5701], ["Hf", 0.7406, 0.7877, 0.7177], ["Hf", 0.0631, 0.397, 0.8347], ["N", 0.039, 0.8561, 0.972], ["La", 0.8274, 0.075, 0.6212], ["Hf", 0.2335, 0.9965, 0.7555], ["O", 0.1653, 0.3049, 0.5746]]}, "structure_after_r2scan": {"lattice_angstrom": [[8.708, 4.354, 0.0], [-4.354, 8.708, 0.0], [0.0, 0.0, 29.662]], "sites_fractional": [["Si", 0.971, 0.9894, 0.4431], ["Si", 0.3303, 0.1187, 0.4489], ["Si", 0.1973, 0.3969, 0.4413], ["Si", 0.4832, 0.4911, 0.4381], ["Si", 0.4087, 0.8027, 0.4362], ["Si", 0.6917, 0.8986, 0.4307], ["Si", 0.6211, 0.203, 0.4355], ["Si", 0.9031, 0.3022, 0.4399], ["Si", 0.7637, 0.6053, 0.4468], ["Si", 0.1265, 0.7047, 0.4417], ["C", 0.2543, 0.247, 0.406], ["C", 0.3522, 0.9597, 0.4065], ["C", 0.448, 0.648, 0.4019], ["C", 0.5494, 0.3472, 0.4021], ["C", 0.6533, 0.0527, 0.3988], ["C", 0.7462, 0.7442, 0.4017], ["C", 0.849, 0.459, 0.408], ["C", 0.9495, 0.1461, 0.4048], ["C", 0.0484, 0.8488, 0.4069], ["C", 0.1514, 0.5504, 0.4048], ["Si", 0.1027, 0.1966, 0.3686], ["Si", 0.1996, 0.9045, 0.3689], ["Si", 0.2983, 0.5991, 0.3663], ["Si", 0.3994, 0.2977, 0.3667], ["Si", 0.4983, 0.0034, 0.366], ["Si", 0.5977, 0.6968, 0.3655], ["Si", 0.7012, 0.4031, 0.3677], ["Si", 0.8043, 0.1006, 0.3651], ["Si", 0.9006, 0.7962, 0.3674], ["Si", 0.9987, 0.5035, 0.3688], ["C", 0.15, 0.05, 0.3303], ["C", 0.45, 0.15, 0.3303], ["C", 0.35, 0.45, 0.3303], ["C", 0.65, 0.55, 0.3303], ["C", 0.55, 0.85, 0.3303], ["C", 0.85, 0.95, 0.3303], ["C", 0.75, 0.25, 0.3303], ["C", 0.05, 0.35, 0.3303], ["C", 0.95, 0.65, 0.3303], ["C", 0.25, 0.75, 0.3303], ["Si", 0.0, 0.0, 0.2936], ["Si", 0.3, 0.1, 0.2936], ["Si", 0.2, 0.4, 0.2936], ["Si", 0.5, 0.5, 0.2936], ["Si", 0.4, 0.8, 0.2936], ["Si", 0.7, 0.9, 0.2936], ["Si", 0.6, 0.2, 0.2936], ["Si", 0.9, 0.3, 0.2936], ["Si", 0.8, 0.6, 0.2936], ["Si", 0.1, 0.7, 0.2936], ["C", 0.25, 0.25, 0.2569], ["C", 0.35, 0.95, 0.2569], ["C", 0.45, 0.65, 0.2569], ["C", 0.55, 0.35, 0.2569], ["C", 0.65, 0.05, 0.2569], ["C", 0.75, 0.75, 0.2569], ["C", 0.85, 0.45, 0.2569], ["C", 0.95, 0.15, 0.2569], ["C", 0.05, 0.85, 0.2569], ["C", 0.15, 0.55, 0.2569], ["Si", 0.1, 0.2, 0.2202], ["Si", 0.2, 0.9, 0.2202], ["Si", 0.3, 0.6, 0.2202], ["Si", 0.4, 0.3, 0.2202], ["Si", 0.5, 1.0, 0.2202], ["Si", 0.6, 0.7, 0.2202], ["Si", 0.7, 0.4, 0.2202], ["Si", 0.8, 0.1, 0.2202], ["Si", 0.9, 0.8, 0.2202], ["Si", 1.0, 0.5, 0.2202], ["C", 0.15, 0.05, 0.1835], ["C", 0.45, 0.15, 0.1835], ["C", 0.35, 0.45, 0.1835], ["C", 0.65, 0.55, 0.1835], ["C", 0.55, 0.85, 0.1835], ["C", 0.85, 0.95, 0.1835], ["C", 0.75, 0.25, 0.1835], ["C", 0.05, 0.35, 0.1835], ["C", 0.95, 0.65, 0.1835], ["C", 0.25, 0.75, 0.1835], ["Si", 0.0, 0.0, 0.1468], ["Si", 0.3, 0.1, 0.1468], ["Si", 0.2, 0.4, 0.1468], ["Si", 0.5, 0.5, 0.1468], ["Si", 0.4, 0.8, 0.1468], ["Si", 0.7, 0.9, 0.1468], ["Si", 0.6, 0.2, 0.1468], ["Si", 0.9, 0.3, 0.1468], ["Si", 0.8, 0.6, 0.1468], ["Si", 0.1, 0.7, 0.1468], ["C", 0.25, 0.25, 0.1101], ["C", 0.35, 0.95, 0.1101], ["C", 0.45, 0.65, 0.1101], ["C", 0.55, 0.35, 0.1101], ["C", 0.65, 0.05, 0.1101], ["C", 0.75, 0.75, 0.1101], ["C", 0.85, 0.45, 0.1101], ["C", 0.95, 0.15, 0.1101], ["C", 0.05, 0.85, 0.1101], ["C", 0.15, 0.55, 0.1101], ["Si", 0.0992, 0.2032, 0.074], ["Si", 0.1995, 0.9036, 0.0738], ["Si", 0.3037, 0.6018, 0.0716], ["Si", 0.4016, 0.3005, 0.0735], ["Si", 0.4991, 0.9988, 0.0739], ["Si", 0.5955, 0.6959, 0.0711], ["Si", 0.6988, 0.3978, 0.0723], ["Si", 0.8009, 0.0989, 0.0746], ["Si", 0.9003, 0.7994, 0.0739], ["Si", 0.0003, 0.5003, 0.0736], ["C", 0.1483, 0.0554, 0.0383], ["C", 0.4521, 0.1485, 0.0388], ["C", 0.354, 0.4498, 0.0347], ["C", 0.6443, 0.5445, 0.0315], ["C", 0.5451, 0.8479, 0.0348], ["C", 0.8496, 0.9497, 0.0384], ["C", 0.7529, 0.2453, 0.0377], ["C", 0.0502, 0.3531, 0.0365], ["C", 0.9501, 0.6489, 0.0366], ["C", 0.2517, 0.7576, 0.0359], ["Si", 0.9994, 0.0049, 0.0028], ["Si", 0.2948, 0.1187, 0.003], ["Si", 0.201, 0.4005, 0.0002], ["Si", 0.5046, 0.4541, 0.9919], ["Si", 0.3874, 0.8319, 0.9964], ["Si", 0.7022, 0.8941, 0.0033], ["Si", 0.6079, 0.1797, 0.0022], ["Si", 0.9002, 0.2987, 0.0016], ["Si", 0.8022, 0.5944, 0.0004], ["Si", 0.0994, 0.7098, 0.0021], ["O", 0.0805, 0.7788, 0.6803], ["Hf", 0.0783, 0.7233, 0.5492], ["O", 0.0739, 0.0744, 0.7434], ["O", 0.0029, 0.2095, 0.8308], ["O", 0.5478, 0.8721, 0.8231], ["O", 0.8604, 0.4493, 0.834], ["N", 0.8246, 0.596, 0.6896], ["Hf", 0.1617, 0.7925, 0.8307], ["O", 0.2142, 0.9835, 0.8246], ["La", 0.0577, 0.5911, 0.7254], ["N", 0.5641, 0.3052, 0.9671], ["O", 0.6679, 0.2382, 0.6447], ["O", 0.8366, 0.6562, 0.8943], ["O", 0.1965, 0.371, 0.7842], ["Hf", 0.6887, 0.3713, 0.8032], ["Hf", 0.3444, 0.4025, 0.5407], ["O", 0.6446, 0.726, 0.5895], ["Hf", 0.941, 0.8103, 0.9118], ["N", 0.0514, 0.3341, 0.472], ["O", 0.2192, 0.8393, 0.5794], ["Hf", 0.391, 0.3412, 0.765], ["O", 0.4991, 0.5305, 0.5605], ["O", 0.2643, 0.7916, 0.767], ["Hf", 0.3686, 0.502, 0.6714], ["O", 0.0037, 0.5984, 0.5954], ["O", 0.6802, 0.0291, 0.5536], ["Hf", 0.4701, 0.073, 0.5431], ["O", 0.573, 0.493, 0.6601], ["O", 0.1268, 0.7333, 0.8977], ["O", 0.7914, 0.4651, 0.607], ["O", 0.3957, 0.747, 0.9504], ["Hf", 0.8478, 0.6563, 0.8263], ["O", 0.9469, 0.1505, 0.9758], ["N", 0.3449, 0.4418, 0.4708], ["O", 0.3445, 0.298, 0.7007], ["O", 0.3457, 0.9839, 0.9744], ["O", 0.9514, 0.8544, 0.8465], ["Hf", 0.5986, 0.0137, 0.7813], ["O", 0.3111, 0.0106, 0.6894], ["O", 0.6209, 0.5325, 0.4649], ["O", 0.5195, 0.2749, 0.5476], ["O", 0.855, 0.4474, 0.9753], ["O", 0.79, 0.6849, 0.4942], ["Hf", 0.0813, 0.1905, 0.523], ["O", 0.4227, 0.1207, 0.7708], ["O", 0.9238, 0.2952, 0.6635], ["N", 0.2834, 0.1392, 0.5054], ["O", 0.9332, 0.2327, 0.5699], ["O", 0.7119, 0.1617, 0.8122], ["O", 0.5634, 0.8223, 0.7393], ["Hf", 0.6008, 0.3802, 0.6007], ["Hf", 0.9129, 0.1441, 0.7758], ["O", 0.3891, 0.5471, 0.7414], ["O", 0.7596, 0.7526, 0.9742], ["Hf", 0.7491, 0.3905, 0.6901], ["O", 0.498, 0.1398, 0.4664], ["O", 0.1581, 0.5612, 0.9731], ["Hf", 0.2832, 0.1872, 0.6447], ["O", 0.5578, 0.849, 0.4611], ["Hf", 0.4116, 0.7094, 0.5776], ["La", 0.4054, 0.2744, 0.9063], ["O", 0.4941, 0.356, 0.8275], ["N", 0.2508, 0.2578, 0.9703], ["O", 0.1583, 0.4604, 0.6597], ["O", 0.8949, 0.7433, 0.7653], ["O", 0.2183, 0.4285, 0.8846], ["O", 0.3443, 0.6812, 0.8466], ["O", 0.3872, 0.3619, 0.618], ["Hf", 0.296, 0.6163, 0.9107], ["O", 0.48, 0.8595, 0.5387], ["O", 0.7581, 0.2489, 0.4647], ["O", 0.793, 0.8606, 0.6575], ["O", 0.0577, 0.6049, 0.8138], ["O", 0.3583, 0.7035, 0.644], ["O", 0.816, 0.9439, 0.4645], ["Hf", 0.2121, 0.8816, 0.6471], ["O", 0.6014, 0.3589, 0.7425], ["O", 0.7783, 0.9959, 0.7461], ["O", 0.2508, 0.5917, 0.5523], ["Hf", 0.4704, 0.7041, 0.7887], ["O", 0.0441, 0.6671, 0.4865], ["O", 0.3937, 0.0735, 0.6042], ["Hf", 0.8206, 0.6765, 0.6219], ["Hf", 0.0068, 0.3928, 0.6121], ["O", 0.8563, 0.3268, 0.7515], ["O", 0.6524, 0.5985, 0.8016], ["Hf", 0.7055, 0.8323, 0.5349], ["O", 0.436, 0.4975, 0.9418], ["O", 0.1145, 0.0672, 0.6313], ["O", 0.0424, 0.013, 0.4913], ["O", 0.2734, 0.7605, 0.4655], ["O", 0.6571, 0.0341, 0.9749], ["O", 0.8942, 0.8262, 0.5698], ["Hf", 0.76, 0.7906, 0.7184], ["Hf", 0.0757, 0.397, 0.8362], ["N", 0.0422, 0.8567, 0.9732], ["La", 0.8429, 0.0768, 0.6216], ["Hf", 0.2527, 0.0011, 0.7578], ["O", 0.1761, 0.3136, 0.5732]]}, "definitions": "The barrier for holes is the channel's valence edge less the insulator's, and that for electrons is the insulator's conduction edge less the channel's. By our own rule, the glass's valence edge passes over one filled level for every 20 anions, which in oxides usually puts it 0.2 to 0.7 eV under the highest, and with nitrogen can put it further. Its conduction edge passes over up to as many empty levels that are spread over fewer than ten atoms.", "run_times": ["r²SCAN and HSE06 on the channel's crystal in our DFT code (8 atoms): 9 s on 16 vCPUs (AMD EPYC).", "melt, quench and vibrations of the glass with PET-MAD, 6 runs (100 atoms): 1,601 to 2,308 s each on 4 vCPUs (AMD EPYC).", "r²SCAN relaxation of the glass in our DFT code, 6 runs (100 atoms): 247 to 992 s each on 16 vCPUs (Intel Xeon).", "levels of the glass in our DFT code, once with HSE06 and twice with dielectric-dependent PBE0, 6 runs (100 atoms): 444 to 2,434 s each on 16 vCPUs (AMD EPYC, Intel Xeon).", "melt and quench of the insulator on the channel with PET-MAD, 10 runs (229 atoms): 585 to 1,123 s each on 16 vCPUs (AMD EPYC, Intel Xeon).", "r²SCAN relaxation of the stack in our DFT code, 10 runs (229 atoms): 126 to 320 s each on 16 vCPUs (AMD EPYC, Intel Xeon)."]}